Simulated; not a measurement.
{"formula": "CaRuPF", "space_group": "P4/nmm", "property": "optical response and colour of a metal", "method": {"name": "r²SCAN", "program": "dft", "known_error": "In our tests on 21 metals, its reflectance near 633 nm missed the measured one by 4 percentage points in the median, but by 19 to 28 in copper, TiN and AuAl₂, and in an earlier test by 38 in VN."}, "notes": ["The spectrum is that of independent particles, without local fields or spin–orbit coupling. The free electrons' damping isn't calculated, but taken as 0.1 eV. The transitions between bands are smeared by 0.1 eV, and their lifetimes, which would smooth peaks and dips, are left out.", "A reflectance is a flat surface's at normal incidence, and the colour is that of its mirror reflection in daylight. They and ε are means over polarisations. The film is free-standing and has that mean ε, and the sunlight is AM1.5G. The sphere is far smaller than the wavelength, and a value for a range is a mean over photon energy.", "The lowest plasmon is taken as the first energy at which ε₁ rises through zero with an ε₂ under 2, or under 5 if that zero is sharp. The strongest peak of energy loss can lie far higher."], "values": {"unscreened_plasma_energy_of_free_electrons_eV": 2.75, "least_unscreened_plasma_energy_over_polarisations_eV": 0.19, "polarisation_of_plasmon_and_onset": "across c", "lowest_plasmon_eV": 4.56, "interband_onset_eV": null, "width_of_clear_window_above_plasmon_eV": 0.0, "reflectance_percent": {"450 nm": 38, "550 nm": 44, "633 nm": 40, "650 nm": 40}, "permittivity_at_633_nm": {"ε1": 13, "ε2": 11}, "interband_ε2": {"0.5 eV": 0.04, "0.75 eV": 1.8, "1 eV": 3.5, "1.25 eV": 3.8, "1.5 eV": 4.5, "2 eV": 12, "3 eV": 8.8, "5 eV": 4.5}, "colour_CIELAB": {"L*": 71, "a*": -3, "b*": 4, "C*": 5}, "sunlight_absorbed_by_an_opaque_piece_percent": 63, "daylight_through_a_10_nm_film_percent": 30, "width_of_hyperbolic_range_eV": 0.42, "absorption_of_a_small_sphere_in_water_um2_per_um3": {"400 to 700 nm": 14, "700 to 1350 nm": 3.8}, "mean_interband_ε2_from_800_to_2500_nm": 2.9}, "structure": {"origin_choice": 2, "cell": {"a": 3.973, "c": 8.011}, "sites": [["Ca", "2c", 0.25, 0.25, 0.3446], ["Ru", "2a", 0.75, 0.25, 0], ["P", "2c", 0.25, 0.25, 0.8515], ["F", "2b", 0.75, 0.25, 0.5]], "relaxed_in": "r²SCAN", "starting_structure": "a calculated one, made by putting other elements into a structure from the Materials Project or the Crystallography Open Database and relaxing it with the learned potential PET-OMat"}, "ground_state": {"method": "r²SCAN", "program": "dft", "energy_above_hull_meV_per_atom": 0, "magnetic_order": "none"}, "notes_on_the_results": {"notes": ["The free electrons' plasma energy is 2.75 eV (3.4 across c and 0.2 along c). The plasmon is given for light polarised across c, where the crystal conducts best. That polarisation's ε₁ first rises through zero at 0.84 eV, but with an ε₂ of 6.2 that is too damped to count as a plasmon. The lowest zero that is sharp, or has little loss, is the plasmon at 4.56 eV. By axis, the lowest plasmons are: 4.56 eV (a zero at 0.84 eV is too damped) across c and 7.87 eV along c.", "Up to 8 eV, the mean ε₂ of the transitions between bands has local peaks of 15 at 2.3 eV and 7.5 at 6.2 eV. For light polarised across c, the ε₂ of the transitions between bands is already over 1 at 0.3 eV, the lowest energy that is looked at, so no onset is given. But it falls under 1 higher up. Counting only energies below 5 eV, it stays there longest from 0.40 eV, and that stretch ends at 0.66 eV. It is over 1 at the plasmon, so no clear window, in which it would stay under 1, opens there.", "At 633 nm, depending on the polarisation, it reflects 43% across c and 35% along c, a contrast of 7 points by the unrounded values.", "Between 0.5 and 5 eV, a small sphere of it in water absorbs with its most prominent peak at 4.31 eV, where its cross-section for each volume is 67 μm² per μm³ and ε is −1.7 + 3.9i for the polarisation that absorbs most. The sphere's plasmon needs ε₁ near −3.5 and a small ε₂.", "From 0.3 eV, the lowest energy that is looked at, to 0.72 eV the crystal is hyperbolic: ε₁ is negative for one polarisation and positive for another, and in both larger in size than ε₂. The loss matters least at 0.49 eV, where ε is −35 + 9.3i across c and 7.9 + 0.04i along c. Its upper end is set by the negative ε₁, and just beyond it ε is −5.0 + 5.2i across c."]}, "run_times": {"this_property": ["r²SCAN single point with independent-particle optics (8 atoms, 486 k-points, 99 bands, k·p interpolation between the k-points): 77 s on 4 vCPUs (AMD EPYC)."]}}